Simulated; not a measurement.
{"formula": "Nd3Ni2Sn7", "space_group": "Cmmm", "property": "relaxed structure and formation energy", "method": {"name": "r²SCAN", "program": "our DFT code", "known_error": "On compounds of trivalent lanthanides with 4f in the core in our tests, it missed measured volumes by 1.5% and five formation enthalpies by 0.1 eV per atom on average. Its competing phases and elements may have used one too. Put on one zero, their energies agreed within 0.13 meV per atom in nine of ten, but about one magnetic run in fifty ended in another state."}, "notes": ["A learned potential took the relaxation's first steps, and DFT finished it. No distortion of lower symmetry was looked for, except any that an order of spins or orbitals brings, so the crystal may be unstable against one.", "The values with spin–orbit coupling rest on a further run, with no atom moved. All the others leave it out. The coupling's change in the states at the Fermi level is from a coarse mesh of k-points, which in our tests left it up to 0.06 per eV per atom off.", "The hull is built from a list of measured and predicted phases of these elements, in the same method. Most of those were relaxed by a learned potential and then loosely by DFT, which in a few left the potential's cell as it was.", "The states at the Fermi level are averaged over about 0.1 eV.", "A label such as Nd1 counts that element's sites, in the structure's order.", "The formation energy is relative to double hcp Nd, ferromagnetic fcc Ni and grey Sn.", "Our list of phases has no other structure of this formula, so none was compared.", "Nd is calculated as trivalent, with its 4f electrons held in the core, so their moment and levels are left out. Its PAW file is pslibrary's, regenerated with an added f projector that was set by agreement with VASP.", "Holding 4f in the core leaves false steps in formation energy from one lanthanide to the next. The energy above the hull mostly cancels these steps. r²SCAN puts grey tin, the reference for Sn, about 0.1 eV per atom too far below white tin, the metal (against the real difference in Mehl et al., arXiv:2010.07168). So a metal's formation energy can be about 0.1 eV too high for each Sn atom, as our fit to measured intermetallics also finds, with a wide scatter. That changes its energy above the hull only where elemental Sn is a competing phase. A frozen 4f shell overstates the lanthanides' contraction. In our r²SCAN tests against measured cells, insulators' volumes were typically 2% too large with Pr or Nd and 1 to 2% too small with Dy to Tm, against 0.5% too large with Y, La or Lu.", "Its values with spin–orbit coupling are our DFT code's without it, plus the changes that VASP finds in r²SCAN, since our DFT code can't add it with our PAW files that hold 4f electrons in the core."], "values": {"formation_energy_eV_per_atom": -0.606, "energy_above_hull_meV_per_atom": 21, "band_gap_eV": 0.0, "states_at_fermi_level_per_eV_per_atom": 0.29, "unenhanced_sommerfeld_coefficient_mJ_per_K2_per_mol_of_atoms": 0.69, "density_g_per_cm3": 7.96, "volume_Å3_per_atom": 24.0, "magnetic_order_without_4f_moments": "none", "formation_energy_with_spin_orbit_eV_per_atom": -0.603, "band_gap_with_spin_orbit_eV": 0.0, "states_at_fermi_level_with_spin_orbit_per_eV_per_atom": 0.29, "dimensions_of_bonding": 3, "is_polar": false, "nearest_neighbours_Å": {"Ni–Sn": 2.48, "Nd–Sn": 3.24}, "neighbours": {"Nd1": "12 Sn (4 at 3.24, 4 at 3.37 and 4 at 3.38 Å) and 2 Ni at 3.52 Å", "Nd2": "10 Sn at 3.37 to 3.50 Å and 4 Ni at 3.60 Å", "Ni": "5 Sn (1 at 2.48, 2 at 2.51 and 2 at 2.52 Å) and 5 Nd (1 at 3.52 and 4 at 3.60 Å)", "Sn1": "4 Nd at 3.24 Å and 8 Sn at 3.37 Å [cuboctahedron]", "Sn2": "1 Ni at 2.48 Å, 2 Sn at 2.88 Å and 6 Nd (4 at 3.37 and 2 at 3.50 Å)", "Sn3 and Sn4": "2 Ni at 2.51 to 2.52 Å (131° apart), 6 Sn at 3.24 to 3.37 Å and 4 Nd at 3.37 to 3.48 Å"}, "lowest_mixture_of_other_formulas": [{"formula": "Nd2NiSn4", "space_group": "Pnma", "share_of_atoms": 0.583, "formation_energy_eV_per_atom": -0.684, "structure_is_by_analogy": true}, {"formula": "NdNiSn3", "space_group": "Cmmm", "share_of_atoms": 0.417, "formation_energy_eV_per_atom": -0.547, "structure_is_by_analogy": true}], "energy_above_that_mixture_meV_per_atom": 21}, "structure": {"cell": {"a": 4.591, "b": 27.448, "c": 4.571}, "sites": [["Nd", "2a", 0, 0, 0], ["Nd", "4j", 0, 0.3148, 0.5], ["Ni", "4i", 0, 0.1283, 0], ["Sn", "2c", 0.5, 0, 0.5], ["Sn", "4i", 0, 0.2184, 0], ["Sn", "4i", 0, 0.4096, 0], ["Sn", "4j", 0, 0.0901, 0.5]], "relaxed_in": "r²SCAN", "before_relaxation": {"source": "a calculated one from the Materials Project", "space_group": "Cmmm", "cell": {"a": 4.687, "b": 27.479, "c": 4.617}, "sites": [["Nd", "2a", 0, 0, 0], ["Nd", "4j", 0, 0.3149, 0.5], ["Ni", "4i", 0, 0.1285, 0], ["Sn", "2c", 0.5, 0, 0.5], ["Sn", "4i", 0, 0.2193, 0], ["Sn", "4i", 0, 0.4103, 0], ["Sn", "4j", 0, 0.0894, 0.5]]}}, "notes_on_the_results": {"notes": ["The relaxed crystal is itself among the listed phases, one from the Materials Project, and the Materials Project or the COD lists a sample in its space group.", "No lower state came from starting with parallel or opposed spins."]}, "run_times": {"relaxation_and_ground_state": ["The learned potential PET-OMat, first guess at the structure, which DFT may not use (12 atoms): 8 s on 4 vCPUs (Intel Xeon).", "Our DFT code, r²SCAN single point, 9 runs (12 atoms): from 12 s (120 k-points, light settings) to 42 s (120 k-points, spin-polarised, light settings) on 4 vCPUs (AMD EPYC), summing to 3.2 min.", "Our DFT code, r²SCAN single point, 6 runs: from 15 s (12 atoms, 324 k-points) to 40 s (24 atoms, 98 k-points, spin-polarised, light settings) on 16 vCPUs (AMD EPYC), summing to 2.9 min.", "Our DFT code, r²SCAN relaxation (12 atoms, 128 k-points, 5 steps): 17 s on 16 vCPUs (AMD EPYC).", "Our DFT code, r²SCAN single point with band energies (12 atoms, 144 k-points, bands at 166 k-points): 18 s on 16 vCPUs (AMD EPYC)."]}}